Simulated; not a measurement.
{"formula": "ZnInAlTe3Se", "space_group": "P1", "property": "Seebeck coefficient against doping and temperature", "of": {"carriers": "electrons"}, "method": {"name": "Boltzmann equation at a constant relaxation time, on r²SCAN's bands with spin–orbit coupling and without rVV10", "program": "The DFT code and BoltzTraP2 26.3.1", "known_error": "In our only tests with gaps over 1 eV in r²SCAN, on three oxides and TiCoSb, whose gaps reach 2.2 eV, it fell short of all 14 measured coefficients, typically by a third."}, "notes": ["BoltzTraP2 interpolated the bands from 552 k-points that symmetry leaves distinct, and misses further points near the edges by about 2 meV.", "Each mass is that of one parabolic band with as many electrons and the same conductivity or Seebeck coefficient.", "The values without an axis are for grains of all orientations side by side. In so low a symmetry the axes are the conductivity's principal ones, which are found anew at each doping and temperature.", "While one sign of carrier conducts, the coefficient depends on how the relaxation time changes with energy, and not on its length. The second set of values has scattering in proportion to the density of states, which in doped crystals missed measurements by more, nearly always falling short, and sometimes had the wrong sign.", "Doping only moves the Fermi level in the static crystal's bands, which is crude at 10²¹ per cm³. Phonon drag and polarons are left out, and whether the crystal can be so doped or so heated isn't calculated.", "The remaining notes are on the crystal's structure and ground state.", "The gap in r²SCAN+rVV10 is typically 20 to 30% too narrow, by our tests.", "With spin–orbit coupling a gap in r²SCAN+rVV10 is usually too narrow, so it needn't be nearer the real one than the gap without."], "structure": {"cell": {"a": 5.923, "b": 5.919, "c": 7.312, "alpha": 66.11, "beta": 66.42, "gamma": 89.5}, "sites": [["Zn", "1a", 0, 0, 0], ["In", "1a", 0.7546, 0.2362, 0.4863], ["Al", "1a", 0.5191, 0.4771, 0.0029], ["Te", "1a", 0.1608, 0.6351, 0.2533], ["Te", "1a", 0.3626, 0.401, 0.7401], ["Te", "1a", 0.9152, 0.8378, 0.7411], ["Se", "1a", 0.6182, 0.1055, 0.2369]], "relaxed_in": "r²SCAN+rVV10", "starting_structure": "a calculated one from the Open Quantum Materials Database"}, "values": {"net_doping_per_cm3": [1e+18, 1e+19, 1e+20, 1e+21], "seebeck_coefficient_microvolt_per_K": {"300 K": [-410, -224, -106, -33], "600 K": [-545, -351, -183, -67], "900 K": [-622, -425, -241, -98]}, "seebeck_coefficient_with_scattering_by_density_of_states_microvolt_per_K": {"300 K": [-340, -153, -39, 0], "600 K": [-441, -248, -90, -7], "900 K": [-512, -316, -139, -23]}, "seebeck_coefficient_by_axis_microvolt_per_K": {"best conducting": {"300 K": [-409, -223, -105, -38], "600 K": [-544, -351, -186, -75], "900 K": [-627, -430, -248, -108]}, "second": {"300 K": [-409, -224, -107, -33], "600 K": [-545, -352, -184, -64], "900 K": [-621, -424, -239, -94]}, "third": {"300 K": [-414, -229, -106, -20], "600 K": [-544, -349, -177, -48], "900 K": [-612, -415, -228, -78]}}, "conductivity_over_relaxation_time_1e18_per_ohm_m_s": {"300 K": [0.06, 0.6, 5.8, 42], "600 K": [0.057, 0.57, 5.5, 40], "900 K": [0.051, 0.51, 4.9, 37]}, "conductivity_over_relaxation_time_by_axis_1e18_per_ohm_m_s": {"best conducting": {"300 K": [0.077, 0.76, 7.3, 57], "600 K": [0.072, 0.72, 7.0, 55], "900 K": [0.066, 0.66, 6.4, 52]}, "second": {"300 K": [0.068, 0.67, 6.5, 48], "600 K": [0.064, 0.64, 6.2, 45], "900 K": [0.058, 0.58, 5.6, 41]}, "third": {"300 K": [0.035, 0.35, 3.6, 21], "600 K": [0.034, 0.34, 3.3, 20], "900 K": [0.03, 0.3, 2.8, 18]}}, "undoped_seebeck_coefficient_microvolt_per_K": {"900 K": -107}, "undoped_seebeck_coefficient_with_scattering_by_density_of_states_microvolt_per_K": {"900 K": -169}, "undoped_seebeck_coefficient_by_axis_microvolt_per_K": {"best conducting": {"900 K": 32}, "second": {"900 K": -198}, "third": {"900 K": -316}}, "undoped_conductivity_over_relaxation_time_1e18_per_ohm_m_s": {"900 K": 0.0007}, "undoped_conductivity_over_relaxation_time_by_axis_1e18_per_ohm_m_s": {"best conducting": {"900 K": 0.001}, "second": {"900 K": 0.0007}, "third": {"900 K": 0.00037}}, "undoped_carriers_of_each_sign_per_cm3": {"900 K": 7500000000000000.0}, "fermi_level_above_the_conduction_band_bottom_eV": {"300 K": [-0.06, 0.01, 0.13, 0.37], "600 K": [-0.18, -0.05, 0.1, 0.35], "900 K": [-0.33, -0.15, 0.04, 0.33]}, "conductivity_mass_in_electron_masses": {"300 K": [0.47, 0.47, 0.49, 0.67], "600 K": [0.49, 0.5, 0.51, 0.71], "900 K": [0.55, 0.55, 0.57, 0.76]}, "seebeck_mass_in_electron_masses": {"300 K": [0.52, 0.55, 0.83, 1.1], "600 K": [0.74, 0.76, 0.89, 1.1], "900 K": [0.9, 0.91, 0.97, 1.2]}, "highest_power_factor_over_relaxation_time_1e10_W_per_m_K2_s": {"300 K": 7.3, "600 K": 22, "900 K": 38}, "doping_at_that_power_factor_per_cm3": {"300 K": 2e+20, "600 K": 3e+20, "900 K": 5e+20}, "seebeck_coefficient_at_that_power_factor_microvolt_per_K": {"300 K": -80, "600 K": -119, "900 K": -138}, "with_a_coefficient_of_at_least_100_microvolt_per_K": {"highest_power_factor_over_relaxation_time_1e10_W_per_m_K2_s": {"300 K": 6.8}, "doping_at_that_power_factor_per_cm3": {"300 K": 1e+20}, "seebeck_coefficient_at_that_power_factor_microvolt_per_K": {"300 K": -100}}, "gap_of_these_bands_eV": 1.44}, "ground_state": {"method": "r²SCAN+rVV10", "program": "dft", "energy_above_hull_meV_per_atom": 32, "magnetic_order": "none"}, "notes_on_the_results": {"notes": ["The bands have a gap of 1.44 eV, against a gap of 1.64 eV without spin–orbit coupling.", "Within 0.3 eV of their bottom, the conduction bands have minima at the zone-boundary point k = (0, 0, 0.5) (one valley), at the zone-boundary point k = (0.5, 0.5, 0.5) (one valley, 0.09 eV higher), at Γ (one valley, 0.10 eV higher) and at the zone-boundary point k = (0.5, −0.5, 0) (one valley, 0.14 eV higher). Here k is in the reciprocal axes of the conventional cell. Valleys with a barrier of under 15 meV between them count as one.", "The undoped values hang on the gap, and the coefficient above all on the assumption that electrons and holes have the same relaxation time. At 900 K they hold only for a perfect crystal, since a real one's defects can outnumber so few carriers. At 300 and 600 K the gap is too wide for the sums to give them.", "The highest power factor is sought among the dopings of 10¹⁷ to 10²¹ per cm³ that give the coefficient the carriers' own sign, and leave the Fermi level within 0.5 eV of the gap. At 300 K its coefficient is under 100 μV/K in size, so the carriers' own conduction of heat would leave a poor thermoelectric."]}, "run_times": {"this_property": ["r²SCAN single point (7 atoms, 48 k-points): 15 s on 4 vCPUs (AMD EPYC).", "r²SCAN single point (7 atoms, 225 k-points): 15 s on 16 vCPUs (AMD EPYC).", "r²SCAN single point with band energies (7 atoms, 48 k-points, bands at 197 k-points): 18 s on 16 vCPUs (AMD EPYC).", "r²SCAN single point with band energies (7 atoms, 48 k-points, bands at 21 k-points): 19 s on 4 vCPUs (AMD EPYC).", "r²SCAN+SOC single point with band energies, 3 runs (7 atoms, 48 k-points): from 23 s (bands at 113 k-points) to 70 s (bands at 300 k-points) on 16 vCPUs (AMD EPYC), summing to 2.0 min.", "BoltzTraP2, band interpolation and Boltzmann transport (7 atoms, 14 bands, 552 irreducible k-points): 19 s on 4 vCPUs (AMD EPYC).", "BoltzTraP2, band interpolation and search for valleys (7 atoms, 14 bands, 552 irreducible k-points): 10 s on 4 vCPUs (AMD EPYC).", "Together these used 45 vCPU-minutes."]}}